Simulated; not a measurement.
{"formula": "Cu2GaAlO4", "space_group": "P-3m1", "property": "Bader charges", "method": {"name": "r²SCAN, with Bader's analysis of the density", "program": "our DFT code", "known_error": "In our tests on over 100 crystals, our DFT code's and VASP's mean charges of an element differed by 0.01 e in the median, and by about 0.3 e at most, in perchlorates, where our DFT code's match a calculation with all the electrons."}, "notes": ["Sites are numbered by element in the order of the structure's list, and are given only where an element's atoms differ by 0.05 e or more.", "A Bader charge is not an oxidation state: in a salt it's usually smaller, and in an alloy it also counts how the atoms share the space.", "Our own script averages the atoms' charges, and gives any maximum of the density on a bond between two like atoms of a non-metal or metalloid to those atoms.", "The remaining notes are on the crystal's structure and ground state.", "r²SCAN binds monovalent Cu in oxides too weakly against divalent Cu and the metal, by about 0.1 eV for each Cu atom in our test against measurement. So it makes Cu₂O unstable against CuO and Cu, though the real one is stable.", "r²SCAN puts Cu's and Ag's filled d levels too high, so such a compound's gap is typically 0.8 to 1.5 eV too narrow, and can close."], "structure": {"cell": {"a": 2.905, "c": 11.375}, "sites": [["Cu", "2d", "1/3", "2/3", 0.2534], ["Ga", "1a", 0, 0, 0], ["Al", "1b", 0, 0, 0.5], ["O", "2d", "1/3", "2/3", 0.0905], ["O", "2d", "1/3", "2/3", 0.4167]], "relaxed_in": "r²SCAN", "starting_structure": "a calculated one from the Open Quantum Materials Database"}, "values": {"mean_charges_e": {"Cu": 0.58, "Ga": 2.0, "Al": 2.58, "O": -1.43}, "charges_of_unlike_sites_e": {"O1": -1.29, "O2": -1.58}, "mean_basin_volumes_Å3": {"Cu": 13.7, "Ga": 6.7, "Al": 3.3, "O": 11.5}}, "ground_state": {"method": "r²SCAN", "program": "our DFT code", "energy_above_hull_meV_per_atom": 9, "magnetic_order": "none"}, "run_times": {"this_property": ["Our DFT code, r²SCAN single point with Bader charges (8 atoms, 676 k-points): 6 s on 4 vCPUs (AMD EPYC)."]}}